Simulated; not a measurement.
{"formula": "Rb6OTe2", "space_group": "P-3m1", "property": "band gap", "method": {"name": "HSE06, without phonons or spin–orbit coupling, but for the values that name the coupling", "program": "dft", "known_error": "In our tests on 150 semiconductors to which it gave 1 to 4 eV, HSE06 missed the measured gap by 0.3 eV on average, and was up to about 1 eV too narrow in ionic ones."}, "notes": ["The change that spin–orbit coupling makes to the gap is from HSE06 made self-consistent with it.", "In our tests on 16 gaps under 4 eV, HSE06 with the coupling was 0.2 eV narrower than measured on average, and it can be 1 eV narrower in an ionic crystal."], "structure": {"cell": {"a": 7.793, "c": 6.181}, "sites": [["Rb", "6i", 0.1718, 0.8282, 0.2268], ["O", "1a", 0, 0, 0], ["Te", "2d", "1/3", "2/3", 0.7383]], "relaxed_in": "r²SCAN+rVV10", "starting_structure": "a calculated one from the Alexandria database"}, "values": {"band_gap_eV": 2.53, "gap_type": "direct", "valence_top_at": "Γ", "conduction_bottom_at": "Γ", "least_direct_gap_eV": 2.53, "band_gap_with_spin_orbit_eV": 2.36, "least_direct_gap_with_spin_orbit_eV": 2.36}, "ground_state": {"method": "r²SCAN+rVV10", "program": "dft", "energy_above_hull_meV_per_atom": 0, "band_gap_eV": 1.83, "band_gap_with_spin_orbit_eV": 1.77, "magnetic_order": "none"}, "run_times": {"this_property": ["HSE06 single point with band energies (9 atoms, 36 k-points, bands at 2 k-points): 12 s on 16 vCPUs (AMD EPYC).", "HSE06 single point (9 atoms, 18 k-points): 7 s on 16 vCPUs (AMD EPYC).", "HSE06+SOC single point (9 atoms, 18 k-points): 38 s on 16 vCPUs (AMD EPYC).", "Together these used 15 vCPU-minutes."]}}